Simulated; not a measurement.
{"fragment": "SiHCl2", "formula": "SiHCl2", "face": "NiSi₂(111)", "about": "Part of a network of reactions for the thermal atomic layer deposition of NiSi2 on itself. The slab was cut from the crystal at rev-vdW-DF2's lattice (a = 5.437 Å), and is 10.9 Å thick, with its lowest 50% of atoms held and Si outermost. In rev-vdW-DF2 it had the lowest surface energy of 18 endings of 9 low-index faces that aren't polar, each in its smallest cell, at chemical potentials midway between those of the film's equilibria with its two neighbouring solids. In rev-vdW-DF2's tests of this slab with Cl, CO and an adatom, a finer k-mesh than the energies' moved an energy of adsorption by up to 0.02 eV (2.5%), a wider cell (where the site was the same) by 0.009 eV (1.1%), and more held layers by 0.01 eV (1.2%), where the percentages are of those energies' mean size.", "method": "Plane-wave PAW DFT. rev-vdW-DF2 made the structures and vibrations, from starts that learned potentials proposed, and r²SCAN+rVV10, optB88-vdW and RPBE are single points on those structures. optB88-vdW is close kin to rev-vdW-DF2, so their agreement shows little, and RPBE has no dispersion, so it binds large fragments too weakly. A star marks what is adsorbed. Each fragment is alone in its cell on a clean face, where a film that grows is crowded and rough. Energies are electronic, with no zero-point energy unless they say so. The slab is Ni36Si72, with its lowest 54 atoms held, in a cell of 1.15 nm² by 27.5 Å, with a dipole correction. Its k-mesh is 2×2 shifted for structures and 3×3 shifted for energies, which are extrapolated from a Gaussian smearing of 0.2 eV. Each energy had a search for lower electronic states. rev-vdW-DF2's also tested for a magnet, and the other methods have spin only where it found one. Free molecules and solids were relaxed in rev-vdW-DF2 too, in cells and meshes of their own, and each method has one cutoff for them and the slab. Atoms count as bonded within 1.22 times the sum of their covalent radii plus 0.1 Å, and hollows of different stacking aren't told apart. Wavenumbers are with the slab held still, so by the reduced mass the stretch of a bond to one of its atoms is too low, by up to about half where that atom is much the lighter.", "search": "The learned potential PET-MAD relaxed 112 starts, which were made by docking it at random sites. It then tried 64 changes to the lowest. Another learned potential relaxed 144 more starts. DFT relaxed 2 of the proposed structures.", "known_errors": ["Against 9 binding energies of H, O and small molecules on Ru, Rh and Ir, derived from measurements, the mean absolute error was 0.33 eV (29% of the mean size) in rev-vdW-DF2, 0.49 (43%) in r²SCAN+rVV10, 0.33 (29%) in optB88-vdW and 0.29 (25%) in RPBE. In rev-vdW-DF2, all of them were too strong. RPBE's error is mostly that of NH₃ and two alkanes, which it binds too weakly or not at all. In rev-vdW-DF2, 7 differences between them of over 0.2 eV (0.61 on average) were 25% off, and 100% had the right sign. So rev-vdW-DF2 missed our pass mark (0.2 eV and 25%, with differences under 50% off and 85% right in sign). Trends between faces are barely tested. No measured case had a halogen, a precursor or a large ligand, or was on Mo or a compound.", "A random 75 early fragments were searched again, about three times as hard and from another seed. In rev-vdW-DF2 that found a state over 0.1 eV lower (3% of a mean formation energy) in 6 of them, by at most 0.8 eV. The larger ones among them had had about 50 to 65 starts on PET-MAD, where later ones have 112."], "first_starts_that_became_something_else_on_PET-MAD": {"SiHCl* + Cl*": 13, "SiCl2* + H*": 1}, "formation_energy_eV": {"reaction": "2 HCl(g) + SiH4(g) → SiHCl2* + 2.5 H2(g)", "rev-vdW-DF2": -2.42, "r²SCAN+rVV10": -2.57, "optB88-vdW": -2.54, "RPBE": -1.64, "range": "0.93 eV, 41% of their mean size (0.15 eV without RPBE)", "signs": "agree"}, "in_rev-vdW-DF2": {"bonded": "Si to 1 Si", "bonds_to_the_slab_Å": {"Si2–Si(s)": [2.34]}, "own_bonds_Å": {"Cl1–Si2": 2.07, "Si2–H3": 1.49, "Si2–Cl4": 2.07}, "bader_charge_e": -0.14, "bader_charges_e": {"Cl1": -0.74, "Si2": 1.97, "H3": -0.62, "Cl4": -0.74}, "work_function_eV": {"clean": 4.74, "with_it": 4.97}, "largest_move_of_a_slab_atom_Å": 0.04, "wavenumbers_cm-1": "28 29 34 104 105 189 292 485 523 694 726 2144", "structure_Å": "Cl1 0.00 0.00 3.06; Si2 -1.68 0.96 2.31; H3 -1.68 2.35 2.86; Cl4 -3.35 -0.01 3.05; Si(s) -1.66 0.89 -0.03"}, "run_times": ["a search for a fragment's poses with the learned potential PET-MAD (112 atoms): 816 s on 16 vCPUs (AMD EPYC).", "relaxations with a learned potential, and not DFT (112 atoms): 13 s on one shared H100.", "rev-vdW-DF2 relaxation of a slab, 3 runs (108 to 112 atoms): 33 to 286 s each on 16 vCPUs (AMD EPYC).", "rev-vdW-DF2 single point on a slab, with a search for lower electronic states, 3 runs (108 to 112 atoms): 26 to 305 s each on 16 vCPUs (AMD EPYC).", "r²SCAN+rVV10 single point on a slab, with a search for lower electronic states, 2 runs (108 to 112 atoms): 128 to 283 s each on 16 vCPUs (AMD EPYC).", "optB88-vdW single point on a slab, with a search for lower electronic states, 2 runs (108 to 112 atoms): 47 to 97 s each on 16 vCPUs (AMD EPYC).", "RPBE single point on a slab, with a search for lower electronic states, 2 runs (108 to 112 atoms): 45 to 67 s each on 16 vCPUs (AMD EPYC).", "rev-vdW-DF2 force constants of an adsorbate by finite differences in the DFT code (112 atoms): 548 s on 16 vCPUs (AMD EPYC)."]}